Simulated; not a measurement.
{"property": "hyperfine couplings of a paramagnetic defect, as ESR and ENDOR would see them", "host": "zinc-blende InP", "formula": "InP", "defect": "vanadium (V, which isn't a vacancy) on a site of In", "symbol": "V_In", "charge": 0, "spin_S": "1", "method": "Every coupling is calculated by DFT, and not measured, in the plane-wave PAW program VASP 6.6.1 (a patched build), with the tensors as in Szász, Hornos, Marsman and Gali (Phys. Rev. B 88, 075202). Each is under its method's name: the screened hybrid HSE06; DD-PBE0, an unscreened hybrid with a share of 1/ε∞ = 0.103 of exact exchange (with ε∞ from r²SCAN in our DFT code); the meta-GGA r²SCAN; or the GGA PBEsol. With less exact exchange a trapped carrier tends to spread further. The cell has 216 sites, on r²SCAN's lattice from our DFT code, with one mean-value k-point, a cutoff of 400 eV and the PAW files In, P_GW and V_pv. The starting structure and the spin came from an earlier search over sites, shapes and spins, in r²SCAN and HSE06 in our DFT code. HSE06 relaxed it at that spin, aiming at forces under 0.05 eV/Å. Each method was then made self-consistent at that one structure and spin, from HSE06's orbitals. To show the one k-point's error, which is probably smaller in the hybrids, PBEsol was also run on a 2×2×2 Monkhorst–Pack mesh. The contact term includes VASP's perturbative term for the core's polarisation at V, which VASP finds with a GGA's potential in every method. It leaves out the frozen core's polarisation at In and P. No quadrupole coupling is given for In, as the field gradient there depends too much on the PAW file or on spin–orbit coupling. No zero-field splitting is given, since this method can't give one for spins on heavier atoms or on separate anions. The calculation is scalar-relativistic, with no spin–orbit coupling, and so has no g shift and no orbital term. It has no vibrations either. Nuclear spins, moments and abundances are from EasySpin's table, after Stone (IAEA INDC(NDS)-0658 and 0650). For V the quadrupole moment is from Stone's later table (INDC(NDS)-0833).", "lab_check": "For transition-metal guests' own nuclei, the method missed its check against 28 measured couplings: HSE06's median error in a coupling's size was 39%, with 8 within 30%. DD-PBE0's was 39%, r²SCAN's 51% and PBEsol's 48%. Even the 16 d³ and d⁵ ions of V to Fe, which have little orbital moment, were all too small in size in HSE06, by 30 to 57%. The 5 d⁷ and d⁸ ions of Co, Ni and Cu, whose orbital term is left out, were all too large, by 15 to 216%. For nuclei other than transition-metal guests' own, the method passed its check against 73 measured couplings of 45 centres: HSE06's median error in a coupling's size was 7%, with 65 within 30%. DD-PBE0's was 7%, r²SCAN's 10% and PBEsol's 19%. HSE06's median error in 16 measured quadrupole couplings' sizes was 8%, and 58 of 71 centres had the point group of their source's model. Signs weren't checked, and many of the measured values were read from abstracts or from others' tables. Another 8 measured centres have no finished calculation.", "known_error": "In tests in HSE06 on a few centres, the largest coupling of the atom with the most spin changed by up to 7% in a cell twice as large (5 centres, in SiC, AlN, Si₃N₄ and HfO₂), by up to 3% with a higher cutoff and finer grids (9 centres), and by under 1% when relaxed further (10). In the first two of those tests, weaker couplings changed by up to 11% and 6%. All of those were at the Γ point. For five more centres in smaller cells of InGaZnO₄, In₂O₃ and ZnO, three of them at a mean-value point, the higher cutoff and finer grids changed none by over 4%. In narrower gaps the spin reaches further, and the errors are larger: for Se⁺ in Si, in PBEsol, 512 sites on a mesh changed the nearest Si's coupling by about 20%, and a weaker one by over a factor of two. Each PAW file was tested on a few small radicals or free ions, against all-electron X2C in PySCF in the same functional, with the coupling's operator by our own code. Each isotope below has VASP's error in a for the worst test with s-like spin, and for the worst with pure p or d spin, whose a comes from polarisation alone, where there was such a test. Those errors are percentages of the all-electron HSE06 value, and a positive one lies on the side away from zero. With p or d spin, much of r²SCAN's and PBEsol's difference from HSE06 in a is this error in the core's treatment, so b and the atoms' spins compare the functionals more fairly. The field gradients weren't tested in that way. Quadrupole couplings of B, Zn, Ga, Ge and In may be somewhat off. Searching 47 defects again, with three times the random moves, found a state that was over 0.1 eV lower at 5 of their 154 stable charges (3%), all in oxides.", "definitions": "Couplings are for H = S·A·I, with the state's whole spin S, and include the sign of the isotope's magnetic moment. The isotropic part a is the contact term. The axial part b is half of the dipolar principal value of largest size, so an axial tensor has a + 2b along its axis and a − b across it. At g = 2, 28.0 MHz splits a line by 1 mT. Vzz is the electric field gradient's principal value of largest size, and η is |Vxx − Vyy|/|Vzz|. In the methods other than HSE06, b and Vzz are from the principal values whose axes lie nearest to HSE06's. An atom's spin is the net spin, in electrons, of all the space that is nearer to it than to any other atom, so a vacancy's is shared among its neighbours. The parts by angular momentum are those within its PAW sphere, which misses much of a diffuse orbital and can take in some of a neighbour's. Places are in Å from the defect's middle. They and the axes are in the Cartesian frame of the primitive cell below. A small v is a vacancy.", "notes": ["Spin lies in the d shell of V. Except in high-spin d⁵ and octahedral d³, the missing orbital term can change its couplings by up to a factor of three, or even their sign."], "structure_in_HSE06": {"in_words": "One V lies on a 4-fold site of In, with 4 P at 2.42 to 2.43 Å.", "atoms_as_element_x_y_z_spin": ["V 0.00 0.00 0.00 2.12", "P 1.40 1.40 1.39 -0.05", "P -1.40 -1.40 1.39 -0.05", "P 1.39 -1.40 -1.41 -0.05", "P -1.40 1.40 -1.40 -0.05"]}, "spin_on_all_atoms_by_element": {"HSE06": {"In": 0.08, "P": -0.19, "V": 2.12}, "DD-PBE0": {"In": 0.1, "P": -0.14, "V": 2.04}, "r²SCAN": {"In": 0.11, "P": -0.17, "V": 2.06}, "PBEsol": {"In": 0.13, "P": -0.09, "V": 1.97}, "PBEsol on the mesh": {"In": 0.13, "P": -0.09, "V": 1.97}}, "isotopes": {"⁵¹V": {"I": "7/2", "γ/2π_MHz/T": 11.213, "Q_barn": -0.052, "natural_abundance_percent": 99.75, "tests_on_radicals": {"with pure d spin": {"all_electron_a_in_HSE06_MHz": -278, "VASP's_error_percent": {"HSE06": 1, "PBEsol": 5}}}}, "³¹P": {"I": "1/2", "γ/2π_MHz/T": 17.251, "natural_abundance_percent": 100.0, "tests_on_radicals": {"with s-like spin": {"all_electron_a_in_HSE06_MHz": 1159, "VASP's_error_percent": {"HSE06": 2, "r²SCAN": -4, "PBEsol": 3}}, "with pure p spin": {"all_electron_a_in_HSE06_MHz": 131, "VASP's_error_percent": {"HSE06": 14, "r²SCAN": -21, "PBEsol": 31}}, "VASP's_error_in_b_in_HSE06_percent": -1}}, "¹¹⁵In": {"I": "9/2", "γ/2π_MHz/T": 9.386, "Q_barn": 0.77, "natural_abundance_percent": 95.71, "tests_on_radicals": {"with s-like spin": {"all_electron_a_in_HSE06_MHz": 3007, "VASP's_error_percent": {"HSE06": -1, "r²SCAN": 1, "PBEsol": 4}}, "with pure p spin": {"all_electron_a_in_HSE06_MHz": -489, "VASP's_error_percent": {"HSE06": 8, "r²SCAN": 53, "PBEsol": 2}}, "VASP's_error_in_b_in_HSE06_percent": 2}}}, "about_the_shells": "No symmetry was imposed on the runs. The approximate point group has those of the crystal's operations that keep the nearby atoms within 0.07 Å (0.2 Å in a flexible network, if its bonds match), and the main spins and their couplings within 15%, in HSE06 or on a mesh if one was run. Spins and tensors are averaged over it, since the supercell and its k-point often have less symmetry than the defect. Where they split like nuclei by more than that, the group found is too low. A shell is the nuclei of one element that lie about as far from the defect's middle and whose principal values match within about 5% of the largest, by symmetry or by chance. Its values are their mean, and its place, neighbours and axis are those of one of them. Only the defect's own atoms, those with the most spin and the most strongly coupled are given, and none that lies nearly as close to the defect's image in the next cell. The values are for one frozen structure, whose spin can be gathered on fewer atoms than ESR finds. A real centre that hops or tunnels between like distortions shows their average, and one on another of the host's sites may differ.", "approximate_point_group": "Td", "shells": [{"nucleus": "⁵¹V", "count": 1, "role": "the defect's own and the one with the most spin in HSE06", "place_Å": "0.00 0.00 0.00", "neighbours": "4 P at 2.42 to 2.43 Å", "spin_on_each_atom": {"HSE06": 2.115, "DD-PBE0": 2.043, "r²SCAN": 2.057, "PBEsol": 1.965, "PBEsol on the mesh": 1.965}, "spin_in_its_sphere_in_HSE06": {"s": 0.021, "p": 0.009, "d": 1.931}, "isotropic_a_MHz": {"HSE06": -57.8, "DD-PBE0": -54.8, "PBEsol": -53.1, "PBEsol on the mesh": -53.1}, "core's_part_of_a_in_HSE06_MHz": -255, "axial_b_MHz": {"HSE06": 0.0, "DD-PBE0": 0.0, "r²SCAN": 0.0, "PBEsol": 0.0, "PBEsol on the mesh": 0.0}, "principal_values_in_HSE06_MHz": [-57.8, -57.8, -57.8], "quadrupole_coupling_eQVzz/h_MHz": {"HSE06": 0.0, "DD-PBE0": 0.0, "r²SCAN": 0.0, "PBEsol": 0.0, "PBEsol on the mesh": 0.0}}, {"nucleus": "³¹P", "count": 4, "place_Å": "-1.40 -1.40 1.39", "from_the_nearest_atom_with_the_most_spin_Å": 2.42, "neighbours": "1 V at 2.42 Å and 3 In at 2.57 to 2.58 Å", "spin_on_each_atom": {"HSE06": -0.046, "DD-PBE0": -0.036, "r²SCAN": -0.042, "PBEsol": -0.025, "PBEsol on the mesh": -0.025}, "spin_in_its_sphere_in_HSE06": {"s": -0.006, "p": -0.042, "d": 0.006}, "isotropic_a_MHz": {"HSE06": -59.4, "DD-PBE0": -51.8, "r²SCAN": -57.9, "PBEsol": -51.3, "PBEsol on the mesh": -51.3}, "axial_b_MHz": {"HSE06": -5.59, "DD-PBE0": -5.04, "r²SCAN": -5.15, "PBEsol": -4.75, "PBEsol on the mesh": -4.75}, "principal_values_in_HSE06_MHz": [-70.6, -53.8, -53.8], "axis_of_b_in_HSE06": "-0.58 -0.58 0.58"}, {"nucleus": "¹¹⁵In", "count": 12, "place_Å": "2.92 0.00 -2.94", "from_the_nearest_atom_with_the_most_spin_Å": 4.14, "neighbours": "4 P at 2.56 to 2.58 Å", "spin_on_each_atom": {"HSE06": 0.006, "DD-PBE0": 0.008, "r²SCAN": 0.009, "PBEsol": 0.009, "PBEsol on the mesh": 0.01}, "spin_in_its_sphere_in_HSE06": {"s": 0.003, "p": 0.005, "d": -0.001}, "isotropic_a_MHz": {"HSE06": 40.5, "DD-PBE0": 52.8, "r²SCAN": 58.6, "PBEsol": 71.4, "PBEsol on the mesh": 71.4}, "axial_b_MHz": {"HSE06": 1.55, "DD-PBE0": 1.67, "r²SCAN": 1.91, "PBEsol": 1.7, "PBEsol on the mesh": 1.69}, "principal_values_in_HSE06_MHz": [43.6, 39.0, 39.0], "axis_of_b_in_HSE06": "-0.63 -0.45 0.63"}, {"nucleus": "³¹P", "count": 12, "place_Å": "-1.48 -1.47 -4.43", "from_the_nearest_atom_with_the_most_spin_Å": 4.9, "neighbours": "4 In at 2.56 Å", "spin_on_each_atom": {"HSE06": 0.002, "DD-PBE0": 0.002, "r²SCAN": 0.003, "PBEsol": 0.003, "PBEsol on the mesh": 0.003}, "spin_in_its_sphere_in_HSE06": {"p": 0.001}, "isotropic_a_MHz": {"HSE06": 2.03, "DD-PBE0": 2.28, "r²SCAN": 2.59, "PBEsol": 2.82, "PBEsol on the mesh": 2.87}, "axial_b_MHz": {"HSE06": -0.27, "DD-PBE0": -0.3, "r²SCAN": -0.3, "PBEsol": -0.33, "PBEsol on the mesh": -0.33}, "principal_values_in_HSE06_MHz": [2.31, 2.29, 1.48], "axis_of_b_in_HSE06": "0.69 0.69 -0.25"}], "agreement_between_methods": {"about": "Each is against HSE06. The overlap is 1 − Σ|s − s′|/Σ(|s| + |s′|) over all atoms, and is 1 where their spins are the same. The counts and the mean are over the shells above that have a principal value of 5 MHz or more in HSE06, and the mean is of the changes' sizes, in the principal value whose axis lies nearest to that of HSE06's largest.", "DD-PBE0": {"overlap_of_the_atoms'_spins": 0.97, "shells_with_the_same_sign_of_a": "3 of 3", "same_strongest_shell": true, "mean_change_in_the_largest_principal_value_percent": 15}, "r²SCAN": {"overlap_of_the_atoms'_spins": 0.97, "shells_with_the_same_sign_of_a": "2 of 3", "same_strongest_shell": true, "mean_change_in_the_largest_principal_value_percent": 53}, "PBEsol": {"overlap_of_the_atoms'_spins": 0.93, "shells_with_the_same_sign_of_a": "3 of 3", "same_strongest_shell": false, "mean_change_in_the_largest_principal_value_percent": 31}}, "host_crystal": {"space_group": "F-43m", "primitive_cell_Å": ["2.9534 -2.9534 0.0000", "-2.9534 0.0000 -2.9533", "2.9534 2.9534 0.0000"], "supercell_matrix": [[-3, -6, -3], [-3, 0, 3], [-3, 0, -3]], "nearest_image_Å": 17.7}, "run_times": ["a rough start in PBEsol or PBEsol+U, an HSE06 relaxation, and the couplings in HSE06 and then in the three other methods, and in PBEsol on a mesh, in VASP (216 atoms): 26,343 s on 32 vCPUs (Intel Xeon)."]}